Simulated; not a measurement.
{"formula": "HfZrCoIr", "space_group": "F-43m", "property": "magnetic moments under pressure", "method": {"name": "r²SCAN, from cells of slightly less and more volume with the shape and atoms relaxed, at 0 K", "program": "dft", "known_error": "In our tests of r²SCAN on three strongly magnetic metals, the net moment's fall with pressure was within 12% of the measured one in two of them, but three times too small in YFe₂, and in 29 crystals whose d ln m/d ln V was 1 or more, another meta-GGA found no magnetic order in half, and typically differed by a factor of two in the rest."}, "notes": ["The values leave out spin–orbit coupling.", "The remaining notes are on the crystal's structure and ground state.", "r²SCAN puts the magnetic metals Cr, Fe and Co too low in energy beside many of their compounds, so one that has been made can seem unstable, most of all where that element is among its competing phases.", "r²SCAN can give a metal moments that are too large, or that the real one lacks, and can choose the wrong order."], "caution": "The crystal's structure or ground state is in some doubt; see the notes after the results.", "values": {"log_moment_slope_with_log_volume": 1.05, "hydrostatic_bulk_modulus_GPa": 177}, "structure": {"cell": {"a": 6.49}, "sites": [["Hf", "4a", 0, 0, 0], ["Zr", "4b", 0.5, 0.5, 0.5], ["Co", "4c", 0.25, 0.25, 0.25], ["Ir", "4d", 0.75, 0.75, 0.75]], "relaxed_in": "r²SCAN", "starting_structure": "a calculated one from the Alexandria database"}, "ground_state": {"method": "r²SCAN", "program": "dft", "energy_above_hull_meV_per_atom": 7, "magnetic_order": "ferromagnetic", "kind_of_order_is_decided_in_this_method": false}, "notes_on_the_results": {"notes": ["With 2% less and more volume (steps of 0.02 in ln V), and the shape and atoms relaxed, in the same magnetic order, the pressure changes by +3.67 and −3.39 GPa, which is a bulk modulus of 177 GPa.", "The integral of the spin density's size, which is 0.56 μB per atom, changes by −2.08% when squeezed and by +2.13% when stretched, so d ln m/d ln V is 1.05. The net moment changes by −0.013 and +0.012 μB per formula unit.", "The remaining notes are on the crystal's structure and ground state.", "The magnetic order is undecided, since the lowest states are too close to rank with confidence."]}, "run_times": {"this_property": ["r²SCAN relaxation in a fixed cell, 3 runs (4 atoms, 15×15×15 k-mesh, spin-polarised, 1 step): 11 to 15 s each on 16 vCPUs, summing to 39 s."]}}